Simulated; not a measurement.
{"formula": "PuOCl2", "space_group": "Immm", "property": "orbital make-up of the electronic states", "method": {"name": "r²SCAN+rVV10, with Löwdin's projections of the states", "program": "our DFT code", "known_error": "In our tests on 61 crystals, our DFT code and VASP agreed within 0.05 eV on a centre and 1 point on a share nine times in ten, but another choice of orbitals often changes a share by 10 to 60% of itself, and typically moves a centre by 0.1 eV, or by 0.3 for an early metal's d and 0.7 for a metal's p."}, "notes": ["Our DFT code projects the states on free atoms' orbitals, made orthogonal by Löwdin's method, and our own script averages over energy, so counts and shares are approximate.", "A shell's centre is the mean energy of the middle 80% of its filled states, over all its element's atoms, and its marks are the means around their 10% and 90% points. Its count includes its share of the bonds, so a formally empty shell has one too.", "What a shell has below the lowest energy that is counted, as in the 2s bands of N, O and F, is left out, so its count can be short.", "Energies are from the valence-band top, and states are counted down to −12 eV. A shell may have gaps between its marks, so its centre is a mean and needn't be a level. Weight in a distant band can pull a mark far out, and the centre too.", "In reality the 5f states of Pu are much changed by spin–orbit coupling and by correlation, which are left out, so their figures are only a rough guide.", "The shares of the highest filled and the lowest empty state are means over any states that are degenerate with them. Those within 0.3 eV can differ, since a flatter band nearby can outweigh that state.", "The rest of the states lies in shells that aren't named, such as most elements' outer s, or in no orbital, as between the atoms. Most metals' empty p shells aren't projected on, so their neighbours' counts and shares take in part of that weight.", "The d shell of Pu is wide enough to take in part of the neighbours' states, so its weight in the filled states can be too high.", "The remaining notes are on the crystal's structure and ground state.", "A partly filled 5f shell has several states in r²SCAN, and a calculation can end in one that is up to 0.1 eV per atom above the lowest, with another gap and another ranking of the magnetic orders.", "r²SCAN puts the filled 5f levels of plutonium too high and the empty ones too low, so the real gap may be much wider than r²SCAN's, as it was by 1.5 to 2 eV in our tests of three dioxides.", "r²SCAN+rVV10 can choose the wrong magnetic order, or give one to a crystal that really has none."], "caution": "The crystal's structure or ground state is in some doubt; see the notes after the results.", "values": {"filled_shells": {"Pu 6d": {"electrons_per_atom": 1.4, "centre_eV": -3.79, "lower_mark_eV": -4.6, "upper_mark_eV": -2.6}, "Pu 5f": {"electrons_per_atom": 4.9, "centre_eV": -1.37, "lower_mark_eV": -3.4, "upper_mark_eV": -0.3}, "O 2p": {"electrons_per_atom": 4.5, "centre_eV": -3.39, "lower_mark_eV": -4.8, "upper_mark_eV": -1.9}, "Cl 3p": {"electrons_per_atom": 5.3, "centre_eV": -2.91, "lower_mark_eV": -4.1, "upper_mark_eV": -2.0}}, "shares_within_0.3_eV_of_the_valence_band_top_percent": {"Pu 5f": 80, "O 2p": 15, "Cl 3p": 1, "Pu 6d": 1, "the rest": 2}, "shares_within_0.3_eV_of_the_conduction_band_bottom_percent": {"Pu 5f": 92, "Cl 3p": 3, "O 2p": 1, "Pu 6d": 1, "the rest": 2}, "shares_of_the_highest_filled_state_percent": {"Pu 5f": 59, "O 2p": 35, "Cl 3p": 3, "the rest": 3}, "shares_of_the_lowest_empty_state_percent": {"Pu 5f": 96, "Cl 3p": 2, "the rest": 2}, "other_spins_edge_below_the_valence_band_top_eV": 1.43, "other_spins_edge_above_the_conduction_band_bottom_eV": 1.35, "top_and_bottom_have_opposite_spins": false}, "structure": {"cell": {"a": 4.107, "b": 4.252, "c": 10.754}, "sites": [["Pu", "2a", 0, 0, 0], ["O", "2b", 0, 0.5, 0.5], ["Cl", "4j", 0.5, 0, 0.3419]], "relaxed_in": "r²SCAN+rVV10", "starting_structure": "a calculated one from the Alexandria database"}, "ground_state": {"method": "r²SCAN+rVV10", "program": "our DFT code", "energy_above_hull_meV_per_atom": 93, "magnetic_order": "ferromagnetic", "kind_of_order_is_decided_in_this_method": false}, "notes_on_the_results": {"notes": ["The remaining notes are on the crystal's structure and ground state.", "The crystal's relaxation moved far from the starting structure.", "The ground state's moments on plutonium are the spins alone, without the orbital moments that spin–orbit coupling brings. The real moments on plutonium, and their order, may be quite different, or they may vanish.", "The magnetic order is undecided, since the lowest states are too close to rank with confidence.", "The gap depends on the order: in r²SCAN+rVV10 and on the same k-points, another state, with opposed spins and no net moment, has a gap that is 0.08 eV wider."]}, "run_times": {"this_property": ["Our DFT code, r²SCAN+rVV10 single point with density of states (4 atoms, 8×8×8 k-mesh, 15×15×15 k-mesh for the density of states, spin-polarised): 61 s on 16 vCPUs (Intel Xeon)."]}}